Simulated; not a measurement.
{"formula": "Y(HSeO3)(SeO3)·2H2O", "space_group": "P2_12_12_1", "property": "effective masses", "method": {"name": "r²SCAN+rVV10 without spin–orbit coupling or phonons, as the bare bands' conductivity masses, averaged over each edge's carriers at 300 K", "program": "The DFT code and BoltzTraP2 26.3.1"}, "notes": ["The layers lie in the ab plane.", "A carrier's mass is the harmonic mean over directions.", "The distance to the next band is the least at one k-point, among the states within 0.1 eV of the edge.", "Coordinates of k are in the reciprocal axes of the conventional cell.", "The remaining notes are on the crystal's structure and ground state.", "The gap in r²SCAN+rVV10 is typically 20 to 30% too narrow, by our tests."], "caution": "Some of these results are doubtful; see the notes after them.", "values": {"electron_mass_mₑ": 5.7, "electron_masses_by_direction_mₑ": {"along b": 4.7, "along a": 6.0, "along c": 6.8}, "electron_mass_within_layers_mₑ": 5.2, "electron_density_of_states_mass_mₑ": 7.5, "effective_density_of_conduction_states_at_300_K_per_cm3": 5.2e+20, "conduction_bottom_at": "near k = (0, 0.42, 0)", "distance_to_the_next_conduction_band_eV": 0.0, "hole_mass_mₑ": 6.4, "hole_masses_by_direction_mₑ": {"along b": 3.3, "along a": 7.0, "along c": 46}, "hole_mass_within_layers_mₑ": 4.5, "hole_density_of_states_mass_mₑ": 7.2, "effective_density_of_valence_states_at_300_K_per_cm3": 4.8e+20, "valence_top_at": "zone-boundary point k = (0, 0, 0.5)", "distance_to_the_next_valence_band_eV": 0.0}, "structure": {"cell": {"a": 6.558, "b": 6.874, "c": 15.908}, "sites": [["Y", "4a", 0.124, 0.1176, 0.2163], ["H", "4a", 0.0246, 0.4265, 0.0986], ["H", "4a", 0.0456, 0.253, 0.8966], ["H", "4a", 0.106, 0.2583, 0.0375], ["H", "4a", 0.1889, 0.1683, 0.5488], ["H", "4a", 0.1815, 0.0759, 0.9167], ["Se", "4a", 0.1299, 0.3242, 0.4242], ["Se", "4a", 0.1528, 0.3777, 0.727], ["O", "4a", 0.0323, 0.8883, 0.6993], ["O", "4a", 0.0608, 0.2082, 0.5192], ["O", "4a", 0.105, 0.9071, 0.0993], ["O", "4a", 0.0871, 0.1674, 0.9423], ["O", "4a", 0.1093, 0.3099, 0.0959], ["O", "4a", 0.1459, 0.1204, 0.3639], ["O", "4a", 0.1866, 0.4396, 0.2596], ["O", "4a", 0.192, 0.7992, 0.2663]], "relaxed_in": "r²SCAN+rVV10", "starting_structure": "a measured one from the Crystallography Open Database"}, "ground_state": {"method": "r²SCAN+rVV10", "program": "dft", "energy_above_hull_meV_per_atom": 0, "magnetic_order": "none"}, "notes_on_the_results": {"notes": ["Two bands meet at the valence top, to within 5 meV."], "on_the_method": {"known_error": "We have no test on bands as narrow as its electrons' and holes', whose masses depend strongly on the functional, and whose real carriers often hop as small polarons."}}, "run_times": {"this_property": ["r²SCAN+rVV10 single point with band energies, 7 runs (64 atoms, 18 k-points): from 15 s (bands at 1 k-point) to 4.8 min (bands at 320 k-points) on 16 vCPUs (AMD EPYC), summing to 14 min.", "BoltzTraP2, band interpolation and Boltzmann transport (64 atoms, 14 bands, 275 irreducible k-points): 8 s on 4 vCPUs (AMD EPYC).", "Together these used 3.8 vCPU-hours."]}}